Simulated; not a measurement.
{"formula": "MnO", "space_group": "Fm-3m", "property": "the band gap in LAK, TASK, mTASK or HLE17, semilocal stand-ins for a hybrid", "method": {"name": "a meta-GGA made for gaps, starting from the crystal as relaxed in r²SCAN+U (U = 1.7 eV on Mn)", "program": "VASP 6.6.1", "settings": {"functional": "mTASK"}, "run_in": "mTASK", "in_general": "Each meta-GGA is self-consistent on the ground state's structure and magnetic order, without spin–orbit coupling. In our tests against measured gaps, mean errors for s–p semiconductors and wide-gap insulators were: TASK +0.1 and −0.5 eV, mTASK +0.4 and +0.5, LAK −0.2 and −2.4, HLE17 −0.3 and −1.7, and r²SCAN −0.6 and −2.5. All were low for oxides with empty d shells, and TASK averaged −0.7 in oxides and fluorides. VASP gives the levels, and our own scripts find the band edges. Any check in GPAW calls Libxc through a wrapper of our own for LAK and HLE17, and makes some of its PAW files afresh."}, "values": {"band_gap_in_mTASK_in_eV": 3.1, "excess_of_the_least_direct_gap_over_the_band_gap_in_mTASK_in_eV": 0.53}, "structure": {"cell": {"a": 4.442}, "sites": [["Mn", "4a", 0, 0, 0], ["O", "4b", 0.5, 0.5, 0.5]], "relaxed_in": "r²SCAN+U (U = 1.7 eV on Mn)", "starting_structure": "a measured one from the Crystallography Open Database"}, "notes_on_the_results": {"notes": ["Band gap in mTASK, by VASP, on the structure and in the magnetic order that r²SCAN+U gave: 3.10 eV, indirect. The least direct gap is 3.62 eV. That is in the zone of the magnetic cell, which is twice as large as the crystal's primitive cell and folds its bands.", "Band gap in r²SCAN+U itself, by our DFT code in the ground state: 2.09 eV, indirect.", "Moments within atomic spheres in mTASK: Mn 4.37 μB (r²SCAN+U has 4.25)."]}, "run_times": {"this_calculation": ["VASP, mTASK ground state and band-edge search, including its r²SCAN start (4 atoms, 196 k-points, spin-polarised): 3.2 min on 16 vCPUs (AMD EPYC)."]}}